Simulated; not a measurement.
{"formula": "LiHgSBr", "space_group": "Pmma", "property": "band gap", "method": {"name": "HSE06, without phonons or spin–orbit coupling, but for the values that name the coupling", "program": "dft", "known_error": "In our tests on 150 semiconductors to which it gave 1 to 4 eV, HSE06 missed the measured gap by 0.3 eV on average, and was up to about 1 eV too narrow in ionic ones."}, "notes": ["The change that spin–orbit coupling makes to the gap is from HSE06 made self-consistent with it.", "In our tests on 16 gaps under 4 eV, HSE06 with the coupling was 0.2 eV narrower than measured on average, and it can be 1 eV narrower in an ionic crystal."], "structure": {"cell": {"a": 10.081, "b": 4.377, "c": 9.202}, "sites": [["Li", "4i", 0.0912, 0, 0.283], ["Hg", "2b", 0, 0.5, 0], ["Hg", "2f", 0.25, 0.5, 0.7234], ["S", "4j", 0.0161, 0.5, 0.7441], ["Br", "2e", 0.25, 0, 0.0565], ["Br", "2e", 0.25, 0, 0.4872]], "relaxed_in": "r²SCAN+rVV10", "starting_structure": "a calculated one, made by putting other elements into a structure from the Materials Project or the Crystallography Open Database and relaxing it with the learned potential PET-OMat"}, "values": {"band_gap_eV": 3.78, "gap_type": "direct", "valence_top_at": "Γ", "conduction_bottom_at": "Γ", "least_direct_gap_eV": 3.78, "band_gap_with_spin_orbit_eV": 3.71, "least_direct_gap_with_spin_orbit_eV": 3.71}, "ground_state": {"method": "r²SCAN+rVV10", "program": "dft", "energy_above_hull_meV_per_atom": 38, "band_gap_eV": 3.08, "band_gap_with_spin_orbit_eV": 3.01, "magnetic_order": "none"}, "run_times": {"this_property": ["HSE06 single point with band energies (16 atoms, 12 k-points, bands at 5 k-points): 11 s on 16 vCPUs (AMD EPYC).", "HSE06 single point (16 atoms, 8 k-points): 12 s on 16 vCPUs (Intel Xeon).", "HSE06+SOC single point (16 atoms, 8 k-points): 60 s on 16 vCPUs (Intel Xeon).", "Together these used 22 vCPU-minutes."]}}